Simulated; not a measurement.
{"formula": "SnTeSe", "space_group": "Pmn2_1", "property": "Bader charges", "method": {"name": "r²SCAN+rVV10, with Bader's analysis of the density", "program": "our DFT code", "known_error": "In our tests on over 100 crystals, our DFT code's and VASP's mean charges of an element differed by 0.01 e in the median, and by about 0.3 e at most, in perchlorates, where our DFT code's match a calculation with all the electrons."}, "notes": ["Sites are numbered by element in the order of the structure's list, and are given only where an element's atoms differ by 0.05 e or more.", "A Bader charge is not an oxidation state: in a salt it's usually smaller, and in an alloy it also counts how the atoms share the space.", "Our own script averages the atoms' charges, and gives any maximum of the density on a bond between two like atoms of a non-metal or metalloid to those atoms.", "Electrons between the atoms, as in an electride, count as an atom's unless the density has a maximum there.", "The values leave out spin–orbit coupling."], "caution": "The crystal's structure or ground state is in some doubt; see the notes after the results.", "values": {"mean_charges_e": {"Sn": 1.1, "Te": -0.4, "Se": -0.7}, "charges_of_unlike_sites_e": {"Sn1": 1.18, "Sn2": 1.03}, "mean_basin_volumes_Å3": {"Sn": 18.8, "Te": 36.8, "Se": 32.8}}, "structure": {"cell": {"a": 3.98, "b": 6.875, "c": 12.915}, "sites": [["Sn", "2a", 0, 0.0949, 0], ["Sn", "2a", 0, 0.4053, 0.4925], ["Te", "2a", 0, 0.4352, 0.134], ["Te", "2a", 0, 0.7685, 0.8554], ["Se", "2a", 0, 0.0794, 0.6157], ["Se", "2a", 0, 0.7416, 0.3788]], "relaxed_in": "r²SCAN+rVV10", "starting_structure": "a calculated one from the Open Quantum Materials Database"}, "ground_state": {"method": "r²SCAN+rVV10", "program": "our DFT code", "energy_above_hull_meV_per_atom": 45, "magnetic_order": "none"}, "notes_on_the_results": {"notes": ["The remaining notes are on the crystal's structure and ground state.", "The crystal's relaxation moved far from the starting structure."]}, "run_times": {"this_property": ["Our DFT code, r²SCAN+rVV10 single point with Bader charges (12 atoms, 270 k-points): 28 s on 16 vCPUs (Intel Xeon)."]}}